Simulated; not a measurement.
{"formula": "NbVIr6", "space_group": "P-6m2", "property": "optical response and colour of a metal", "method": {"name": "r²SCAN", "program": "dft", "known_error": "In our tests on 21 metals, its reflectance near 633 nm missed the measured one by 4 percentage points in the median, but by 19 to 28 in copper, TiN and AuAl₂, and in an earlier test by 38 in VN."}, "notes": ["The spectrum is that of independent particles, without local fields or spin–orbit coupling. The free electrons' damping isn't calculated, but taken as 0.1 eV. The transitions between bands are smeared by 0.1 eV, and their lifetimes, which would smooth peaks and dips, are left out.", "A reflectance is a flat surface's at normal incidence, and the colour is that of its mirror reflection in daylight. They and ε are means over polarisations. The film is free-standing and has that mean ε, and the sunlight is AM1.5G. The sphere is far smaller than the wavelength, and a value for a range is a mean over photon energy.", "The lowest plasmon is taken as the first energy at which ε₁ rises through zero with an ε₂ under 2, or under 5 if that zero is sharp."], "values": {"unscreened_plasma_energy_of_free_electrons_eV": 4.96, "least_unscreened_plasma_energy_over_polarisations_eV": 4.58, "polarisation_of_plasmon_and_onset": "along c", "lowest_plasmon_eV": null, "interband_onset_eV": null, "reflectance_percent": {"450 nm": 64, "550 nm": 62, "633 nm": 62, "650 nm": 62}, "permittivity_at_633_nm": {"ε1": 14, "ε2": 45}, "interband_ε2": {"0.5 eV": 34, "0.75 eV": 31, "1 eV": 34, "1.25 eV": 29, "1.5 eV": 39, "2 eV": 44, "3 eV": 34, "5 eV": 13}, "colour_CIELAB": {"L*": 83, "a*": 0, "b*": -1, "C*": 1}, "sunlight_absorbed_by_an_opaque_piece_percent": 38, "daylight_through_a_10_nm_film_percent": 9, "width_of_hyperbolic_range_eV": 0.0, "absorption_of_a_small_sphere_in_water_um2_per_um3": {"400 to 700 nm": 6.2, "700 to 1350 nm": 2.6}, "mean_interband_ε2_from_800_to_2500_nm": 33}, "structure": {"cell": {"a": 5.49, "c": 4.391}, "sites": [["Nb", "1a", 0, 0, 0], ["V", "1d", "1/3", "2/3", 0.5], ["Ir", "3j", 0.4988, 0.5012, 0], ["Ir", "3k", 0.8303, 0.1697, 0.5]], "relaxed_in": "r²SCAN", "starting_structure": "a calculated one from the Open Quantum Materials Database"}, "ground_state": {"method": "r²SCAN", "program": "dft", "energy_above_hull_meV_per_atom": 24, "magnetic_order": "none"}, "notes_on_the_results": {"notes": ["The free electrons' plasma energy is 4.96 eV (4.6 across c and 5.7 along c). The plasmon is given for light polarised along c, where the crystal conducts best. That polarisation's ε₁ first rises through zero at 0.83 eV, but with an ε₂ of 26 that is too damped to count as a plasmon. That polarisation has no plasmon up to 24 eV.", "Up to 8 eV, the mean ε₂ of the transitions between bands has a local peak of 45 at 1.8 eV. For light polarised along c, the ε₂ of the transitions between bands is already over 1 at 0.3 eV, the lowest energy that is looked at, so no onset is given.", "At 633 nm, depending on the polarisation, it reflects 60% across c and 67% along c, a contrast of 8 points by the unrounded values.", "The absorption of a small sphere of it in water has no strong, clear peak between 0.5 and 5 eV, but rises to 35 μm² per μm³ by 5 eV. The sphere's plasmon needs ε₁ near −3.5 and a small ε₂.", "From 2.13 eV to 2.94 eV, ε₁ is negative for one polarisation and positive for another, and that is the widest of several such stretches. But to count as hyperbolic it has to be larger in size than ε₂ in both, and no such range is 0.05 eV wide. Within that stretch it comes nearest at 2.58 eV, where ε is 7.9 + 43i across c and −6.8 + 38i along c."]}, "run_times": {"this_property": ["r²SCAN single point with independent-particle optics (8 atoms, 640 k-points, 141 bands, k·p interpolation between the k-points): 99 s on 4 vCPUs (AMD EPYC)."]}}